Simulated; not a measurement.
{"material": "Pd(001) on PtCoO₂(11−20) (delafossite structure)", "family": "metal films on metallic oxides", "design": {"metal": "Pd(001)", "substrate": "PtCoO2(11-20)"}, "interface": "Pd(001) on PtCoO₂(11−20) (delafossite structure)", "metal_structure": "fcc", "model": "A clean film on a clean face, at 0 K. It is strained to a common cell with at least six of its atoms to a layer, and never to a smaller one or a multiple of that, even where the two lattices match, so it usually meets the face at many different sites. The work of adhesion is the work to part them, or twice the metal's surface energy if that is less. The contact angle follows from it by the Young–Dupré equation.", "method": "r²SCAN+rVV10 with PAW at 450 eV, in the DFT code. The learned potential PET-MAD searched for the face's reconstruction and the film's placing, and DFT relaxed the lowest that it found, with the ceramic's lower half held and the film's outer layers rigid. There is no dipole correction. Each material's crystal and surface energy, and an insulator's band edges, were calculated once beforehand, and aren't among this design's timed runs.", "check_against_measurements": {"summary": "No measurement of wetting was found for these crystals, so the values are unchecked. On insulating oxides and halides, the same method's changes were 0.73 J/m² off, against 0.84 for predicting none.", "properties": {}}, "caution": "Some of these results are doubtful; see the notes after them.", "work_of_adhesion_J_per_m2": 2.51, "work_to_part_J_per_m2": 2.51, "work_to_part_before_sides_relax_J_per_m2": 2.74, "work_to_part_by_PET_MAD_J_per_m2": 1.94, "contact_angle_degrees": 79, "metal_surface_energy_J_per_m2": 2.1, "ceramic_surface_energy_mean_of_both_faces_J_per_m2": 2.42, "first_layer_above_highest_ceramic_atom_angstrom": 1.95, "first_layer_to_nearest_ceramic_atom": {"Pd–Co": {"least_angstrom": 2.39, "mean_angstrom": 2.93}, "Pd–Pt": {"least_angstrom": 2.48, "mean_angstrom": 3.02}, "Pd–O": {"least_angstrom": 2.2, "mean_angstrom": 2.57}}, "in_the_top_angstrom_of_a_cell_of_the_bare_face": "2 O, 1 Co and 1 Pt", "area_angstrom2": 86.5, "film_principal_strains": [0.0417, -0.0032], "angle_as_laid_between_film_shortest_in_plane_bond_and_face_shortest_repeat_degrees": 10.9, "k_mesh": [4, 2, 1], "crystals": ["PtCoO₂ is indexed in R-3m, with a = 2.811 Å, c = 17.763 Å, as DFT relaxed it. It started from the Materials Project's entry mp-19210, which PET-MAD relaxed first."], "structure_relaxed_by_PET_MAD": {"cell_angstrom": [[-1.623, 5.921, 0.0], [-12.985, -5.921, 0.0], [0.0, 0.0, 25.797]], "elements": ["Co", "Co", "Co", "Pt", "Pt", "Pt", "O", "O", "O", "O", "O", "O", "Co", "Co", "Co", "Pt", "Pt", "Pt", "O", "O", "O", "O", "O", "O", "Co", "Co", "Co", "Pt", "Pt", "Pt", "O", "O", "O", "O", "O", "O", "Co", "Co", "Co", "Pt", "Pt", "Pt", "O", "O", "O", "O", "O", "O", "Co", "Co", "Co", "Pt", "Pt", "Pt", "O", "O", "O", "O", "O", "O", "Co", "Co", "Co", "Pt", "Pt", "Pt", "O", "O", "O", "O", "O", "O", "Pd", "Pd", "Pd", "Pd", "Pd", "Pd", "Pd", "Pd", "Pd", "Pd", "Pd", "Pd", "Pd", "Pd", "Pd", "Pd", "Pd", "Pd", "Pd", "Pd", "Pd", "Pd", "Pd", "Pd", "Pd", "Pd", "Pd", "Pd", "Pd", "Pd", "Pd", "Pd", "Pd", "Pd", "Pd", "Pd", "Pd", "Pd", "Pd", "Pd", "Pd", "Pd", "Pd", "Pd"], "positions_angstrom": [[-8.925, -2.957, 5.564], [-5.679, 2.964, 5.564], [-13.795, -2.957, 5.564], [-7.302, 0.004, 5.669], [-2.432, 0.004, 5.669], [-12.171, 0.004, 5.669], [-7.364, -1.966, 5.501], [-4.117, 3.955, 5.501], [-12.233, -1.966, 5.501], [-7.242, 1.975, 5.5], [-2.372, 1.975, 5.5], [-10.488, -3.946, 5.5], [-6.492, -2.958, 6.836], [-3.245, 2.963, 6.836], [-11.361, -2.958, 6.836], [-9.737, 0.002, 6.892], [-4.868, 0.002, 6.892], [-12.984, -5.919, 6.892], [-4.883, -1.986, 6.9], [-1.637, 3.935, 6.9], [-9.753, -1.986, 6.9], [-9.723, 1.99, 6.898], [-4.853, 1.99, 6.898], [-12.969, -3.931, 6.898], [-8.927, -2.961, 8.314], [-5.681, 2.96, 8.314], [-0.812, 2.96, 8.314], [-7.304, 0.0, 8.314], [-2.435, 0.0, 8.314], [-12.174, -0.0, 8.314], [-7.304, -1.994, 8.314], [-4.058, 3.927, 8.314], [-12.174, -1.994, 8.314], [-7.304, 1.994, 8.314], [-2.435, 1.994, 8.314], [-10.55, -3.927, 8.314], [-6.492, -2.966, 9.713], [-3.244, 2.964, 9.721], [-11.365, -2.962, 9.721], [-9.739, -0.013, 9.702], [-4.872, 0.001, 9.704], [-0.005, 0.008, 9.72], [-4.863, -2.005, 9.727], [-1.618, 3.929, 9.715], [-9.739, -2.013, 9.722], [-9.741, 1.991, 9.708], [-4.868, 2.006, 9.724], [-12.992, -3.911, 9.724], [-8.944, -2.989, 11.158], [-5.671, 2.963, 11.187], [-13.788, -2.94, 11.156], [-7.307, -0.006, 11.109], [-2.434, 0.007, 11.112], [-12.174, -0.006, 11.123], [-7.34, -2.009, 11.11], [-4.054, 3.935, 11.146], [-12.164, -1.993, 11.155], [-7.283, 1.994, 11.133], [-2.411, 2.007, 11.128], [-10.562, -3.944, 11.133], [-6.535, -2.972, 12.504], [-3.176, 3.001, 12.56], [-11.374, -3.018, 12.565], [-9.707, -0.04, 12.388], [-4.877, -0.013, 12.368], [-13.022, -5.881, 12.459], [-4.947, -1.992, 12.505], [-1.616, 3.98, 12.506], [-9.758, -2.031, 12.533], [-9.712, 1.948, 12.49], [-4.765, 1.973, 12.503], [-13.016, -3.905, 12.534], [-11.035, -1.997, 14.687], [-13.709, -1.53, 14.477], [-7.492, 0.093, 14.121], [-10.425, 0.64, 14.714], [-11.407, -4.737, 14.441], [-1.52, 1.703, 14.339], [-4.274, 2.245, 14.639], [-6.972, 2.772, 14.58], [-8.146, -2.537, 14.451], [-3.674, 4.927, 14.315], [-4.762, -0.427, 14.821], [-9.882, -3.646, 16.49], [-12.732, -3.177, 16.423], [-6.551, -1.51, 16.444], [-9.226, -0.965, 16.449], [-12.178, -0.44, 16.488], [-0.304, 0.102, 16.354], [-2.987, 0.669, 16.446], [-5.956, 1.182, 16.499], [-8.664, 1.719, 16.41], [-2.504, 3.36, 16.386], [-5.261, 3.875, 16.519], [-10.989, -2.045, 18.352], [-13.793, -1.507, 18.352], [-7.596, 0.108, 18.352], [-10.399, 0.646, 18.352], [-11.58, -4.737, 18.352], [-1.398, 1.723, 18.352], [-4.202, 2.261, 18.352], [-7.005, 2.799, 18.352], [-8.186, -2.584, 18.352], [-3.611, 4.952, 18.352], [-4.792, -0.43, 18.352], [-9.883, -3.66, 20.298], [-12.686, -3.122, 20.298], [-6.489, -1.507, 20.298], [-9.292, -0.969, 20.298], [-12.096, -0.43, 20.298], [-0.291, 0.108, 20.298], [-3.095, 0.646, 20.298], [-5.899, 1.184, 20.298], [-8.702, 1.723, 20.298], [-2.505, 3.338, 20.298], [-5.308, 3.876, 20.298]]}, "structure_relaxed_by_DFT": {"cell_angstrom": [[-1.623, 5.921, 0.0], [-12.985, -5.921, 0.0], [0.0, 0.0, 25.797]], "elements": ["Co", "Co", "Co", "Pt", "Pt", "Pt", "O", "O", "O", "O", "O", "O", "Co", "Co", "Co", "Pt", "Pt", "Pt", "O", "O", "O", "O", "O", "O", "Co", "Co", "Co", "Pt", "Pt", "Pt", "O", "O", "O", "O", "O", "O", "Co", "Co", "Co", "Pt", "Pt", "Pt", "O", "O", "O", "O", "O", "O", "Co", "Co", "Co", "Pt", "Pt", "Pt", "O", "O", "O", "O", "O", "O", "Co", "Co", "Co", "Pt", "Pt", "Pt", "O", "O", "O", "O", "O", "O", "Pd", "Pd", "Pd", "Pd", "Pd", "Pd", "Pd", "Pd", "Pd", "Pd", "Pd", "Pd", "Pd", "Pd", "Pd", "Pd", "Pd", "Pd", "Pd", "Pd", "Pd", "Pd", "Pd", "Pd", "Pd", "Pd", "Pd", "Pd", "Pd", "Pd", "Pd", "Pd", "Pd", "Pd", "Pd", "Pd", "Pd", "Pd", "Pd", "Pd", "Pd", "Pd", "Pd", "Pd"], "positions_angstrom": [[-8.925, -2.957, 5.564], [-5.679, 2.964, 5.564], [-13.795, -2.957, 5.564], [-7.302, 0.004, 5.669], [-2.432, 0.004, 5.669], [-12.171, 0.004, 5.669], [-7.364, -1.966, 5.501], [-4.117, 3.955, 5.501], [-12.233, -1.966, 5.501], [-7.242, 1.975, 5.5], [-2.372, 1.975, 5.5], [-10.488, -3.946, 5.5], [-6.492, -2.958, 6.836], [-3.245, 2.963, 6.836], [-11.361, -2.958, 6.836], [-9.737, 0.002, 6.892], [-4.868, 0.002, 6.892], [-12.984, -5.919, 6.892], [-4.883, -1.986, 6.9], [-1.637, 3.935, 6.9], [-9.753, -1.986, 6.9], [-9.723, 1.99, 6.898], [-4.853, 1.99, 6.898], [-12.969, -3.931, 6.898], [-8.927, -2.961, 8.314], [-5.681, 2.96, 8.314], [-0.812, 2.96, 8.314], [-7.304, 0.0, 8.314], [-2.435, 0.0, 8.314], [-12.174, 0.0, 8.314], [-7.304, -1.994, 8.314], [-4.058, 3.927, 8.314], [-12.174, -1.994, 8.314], [-7.304, 1.994, 8.314], [-2.435, 1.994, 8.314], [-10.55, -3.927, 8.314], [-6.493, -2.968, 9.708], [-3.244, 2.961, 9.717], [-11.364, -2.967, 9.714], [-9.741, -0.014, 9.678], [-4.864, -0.003, 9.676], [-0.002, 0.002, 9.688], [-4.868, -2.002, 9.716], [-1.62, 3.929, 9.71], [-9.744, -2.006, 9.713], [-9.74, 1.983, 9.698], [-4.864, 1.995, 9.713], [-12.988, -3.927, 9.712], [-8.941, -2.995, 11.148], [-5.676, 2.956, 11.177], [-13.786, -2.956, 11.151], [-7.304, -0.014, 11.112], [-2.431, -0.005, 11.117], [-12.171, -0.014, 11.104], [-7.331, -2.01, 11.097], [-4.051, 3.928, 11.133], [-12.162, -2.001, 11.13], [-7.291, 1.978, 11.109], [-2.417, 1.992, 11.116], [-10.563, -3.952, 11.113], [-6.536, -2.988, 12.49], [-3.182, 2.981, 12.541], [-11.373, -3.011, 12.541], [-9.712, -0.048, 12.358], [-4.874, -0.022, 12.331], [-13.0, -5.903, 12.395], [-4.942, -2.01, 12.492], [-1.612, 3.958, 12.495], [-9.742, -2.046, 12.532], [-9.718, 1.94, 12.462], [-4.787, 1.973, 12.493], [-13.012, -3.924, 12.521], [-11.041, -1.955, 14.66], [-13.722, -1.489, 14.46], [-7.535, 0.122, 14.156], [-10.468, 0.682, 14.661], [-11.45, -4.689, 14.462], [-1.475, 1.711, 14.325], [-4.247, 2.227, 14.615], [-6.955, 2.804, 14.567], [-8.155, -2.52, 14.401], [-3.691, 4.936, 14.283], [-4.775, -0.42, 14.781], [-9.878, -3.621, 16.444], [-12.736, -3.154, 16.383], [-6.561, -1.502, 16.398], [-9.227, -0.932, 16.385], [-12.177, -0.425, 16.451], [-0.31, 0.113, 16.33], [-2.99, 0.68, 16.401], [-5.967, 1.189, 16.451], [-8.672, 1.732, 16.352], [-2.507, 3.372, 16.343], [-5.257, 3.886, 16.463], [-10.993, -2.034, 18.282], [-13.796, -1.496, 18.282], [-7.599, 0.119, 18.282], [-10.402, 0.657, 18.282], [-11.583, -4.726, 18.282], [-1.401, 1.734, 18.282], [-4.205, 2.272, 18.282], [-7.009, 2.81, 18.282], [-8.189, -2.573, 18.282], [-3.615, 4.963, 18.282], [-4.795, -0.42, 18.282], [-9.886, -3.649, 20.228], [-12.69, -3.111, 20.228], [-6.492, -1.496, 20.228], [-9.296, -0.958, 20.228], [-12.099, -0.42, 20.228], [-0.295, 0.119, 20.228], [-3.098, 0.657, 20.228], [-5.902, 1.195, 20.228], [-8.706, 1.734, 20.228], [-2.508, 3.348, 20.228], [-5.312, 3.887, 20.228]]}, "notes_on_the_results": {"known_limit": "There is no Hubbard U, and no spin unless the metal is a magnet, so the oxide's metal ions at the cut face may be poorly described. "}, "run_times": ["search of a film's placings with PET-MAD (116 atoms): 72 s on 16 vCPUs (AMD EPYC).", "r²SCAN+rVV10 relaxation of a slab, 5 runs (44 to 116 atoms): 37 to 267 s each on 16 vCPUs (AMD EPYC, Intel Xeon)."]}